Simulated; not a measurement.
{"formula": "W2MoTe6", "space_group": "P3m1", "property": "electronic permittivity and Born charges", "method": {"name": "HSE06 perturbation theory, with the ions held, on the structure from r²SCAN+rVV10", "program": "dft", "known_error": "In our tests of HSE06 on 19 crystals without moments, the electronic permittivity was typically 2% from the measured one, and at worst 35% too low."}, "notes": ["The indices and the reflectance, at normal incidence, hold well below the gap and above the vibrations, and the polarisability is by Clausius and Mossotti's relation. A single permittivity is a mean over directions, and the single index and the reflectance follow from the mean electronic permittivity. The principal indices are listed lowest first, and the birefringence is their spread.", "Tensors have x along a and y in the plane of a and b, and a Born tensor is that of the atom at its site's listed position, with a row for each direction of the field. An element's sites are numbered in the structure's order.", "The structure's stability wasn't tested in HSE06.", "The values leave out spin–orbit coupling.", "The remaining notes are on the crystal's structure and ground state.", "Without spin–orbit coupling, a narrow gap in r²SCAN+rVV10 of a compound of Sb, Te, Hg or Tl can be too wide as well as too narrow.", "With spin–orbit coupling a gap in r²SCAN+rVV10 is usually too narrow, so it needn't be nearer the real one than the gap without."], "caution": "Some of these results are doubtful; see the notes after them.", "structure": {"cell": {"a": 3.538, "c": 22.046}, "sites": [["W", "1a", 0, 0, 0], ["W", "1b", "1/3", "2/3", 0.3224], ["Mo", "1a", 0, 0, 0.6445], ["Te", "1a", 0, 0, 0.2408], ["Te", "1a", 0, 0, 0.404], ["Te", "1b", "1/3", "2/3", 0.0816], ["Te", "1b", "1/3", "2/3", 0.563], ["Te", "1b", "1/3", "2/3", 0.7259], ["Te", "1b", "1/3", "2/3", 0.9184]], "relaxed_in": "r²SCAN+rVV10", "starting_structure": "a calculated one from the Alexandria database"}, "values": {"electronic_permittivity": 13.2, "refractive_index": 3.64, "principal_refractive_indices": [2.553, 4.076, 4.076], "birefringence": 1.522, "reflectance_below_the_gap": 0.324, "electronic_polarisability_Å3_per_formula_unit": 45.8, "electronic_permittivity_tensor": [[16.6, 0, 0], [0, 16.6, 0], [0, 0, 6.52]], "born_charges_e": [{"site": "W1", "mean": -2.08, "tensor": [[-2.64, 0, 0], [0, -2.64, 0], [0, 0, -0.97]]}, {"site": "W2", "mean": -2.11, "tensor": [[-2.67, 0, 0], [0, -2.67, 0], [0, 0, -0.98]]}, {"site": "Mo", "mean": -2.54, "tensor": [[-3.28, 0, 0], [0, -3.28, 0], [0, 0, -1.06]]}, {"site": "Te1", "mean": 1.05, "tensor": [[1.33, 0, 0], [0, 1.33, 0], [0, 0, 0.49]]}, {"site": "Te2", "mean": 1.05, "tensor": [[1.33, 0, 0], [0, 1.33, 0], [0, 0, 0.47]]}, {"site": "Te3", "mean": 1.04, "tensor": [[1.33, 0, 0], [0, 1.33, 0], [0, 0, 0.48]]}, {"site": "Te4", "mean": 1.28, "tensor": [[1.65, 0, 0], [0, 1.65, 0], [0, 0, 0.55]]}, {"site": "Te5", "mean": 1.27, "tensor": [[1.64, 0, 0], [0, 1.64, 0], [0, 0, 0.54]]}, {"site": "Te6", "mean": 1.04, "tensor": [[1.32, 0, 0], [0, 1.32, 0], [0, 0, 0.48]]}]}, "ground_state": {"method": "r²SCAN+rVV10", "program": "dft", "energy_above_hull_meV_per_atom": 32, "magnetic_order": "none"}, "notes_on_the_results": {"notes": ["Those differ slightly, which adds to the error of any difference between the runs, and can by itself fail a check.", "The field's k-mesh was a little too coarse. So HSE06's response is corrected by two thirds of the change that r²SCAN shows from that mesh to a converged one, since HSE06's electronic permittivity changed by about that share in our tests. Uncorrected, the mean electronic permittivity is 12.90.", "Where the gap without exact exchange is narrow or closed, as it is here, HSE06's electronic permittivity can be far off.", "The remaining notes are on the crystal's structure and ground state.", "In a separate calculation of its elastic constants at 0 K, a strain lowered the structure's energy, so it came out mechanically unstable. These values are for it undistorted."]}, "run_times": {"this_property": ["HSE06 single point (9 atoms, 36 k-points): 52 s on 16 vCPUs (Intel Xeon).", "HSE06 DFPT permittivity and Born charges with their ground state (9 atoms, 36 k-points): 3.9 min on 32 vCPUs (Intel Xeon).", "r²SCAN DFPT permittivity and Born charges with their ground state (9 atoms, 36 k-points): 2.4 min on 4 vCPUs (Intel Xeon).", "r²SCAN DFPT permittivity and Born charges with their ground state (9 atoms, 144 k-points, further k-points of its own for the field's response): 48 s on 16 vCPUs (Intel Xeon).", "Together these used 2.7 vCPU-hours."]}}